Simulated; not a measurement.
{"formula": "(NH4)2CO3·H2O", "space_group": "Pnma", "property": "band gap", "method": {"name": "HSE06, without phonons or spin–orbit coupling, but for the values that name the coupling", "program": "dft", "known_error": "In our tests on crystals of molecules or rare-gas atoms, HSE06's gap was 2 to 4.6 eV narrower than our G₀W₀'s and 3.8 narrower than one measured band gap, though 0.3 above one edge of absorption."}, "notes": ["HSE06's band edges were sought on its k-mesh, at points where the ground state's bands lie at or near their edges, and where its own levels pointed to a narrower gap. So a place that symmetry doesn't fix is usually taken from those bands, and is only rough.", "Coordinates of k are in the reciprocal axes of the conventional cell."], "values": {"band_gap_eV": 6.11, "gap_type": "indirect", "valence_top_at": "near k = (0, 0.42, 0)", "conduction_bottom_at": "Γ", "least_direct_gap_eV": 6.17, "least_direct_gap_at": "Γ", "band_gap_with_spin_orbit_eV": 6.11}, "structure": {"cell": {"a": 11.826, "b": 4.382, "c": 11.087}, "sites": [["C", "4c", 0.2019, 0.25, 0.1201], ["H", "4c", 0.3046, 0.25, 0.9211], ["H", "4c", 0.3576, 0.25, 0.2983], ["H", "4c", 0.4487, 0.25, 0.9055], ["H", "4c", 0.4897, 0.25, 0.3578], ["H", "8d", 0.1181, 0.5593, 0.9293], ["H", "8d", 0.1266, 0.0717, 0.584], ["H", "8d", 0.1323, 0.5568, 0.3067], ["O", "4c", 0.0914, 0.25, 0.5459], ["O", "4c", 0.1231, 0.25, 0.2], ["O", "4c", 0.1768, 0.25, 1.0069], ["O", "4c", 0.3066, 0.25, 0.1524], ["N", "4c", 0.3715, 0.25, 0.8603], ["N", "4c", 0.4033, 0.25, 0.379]], "relaxed_in": "r²SCAN+rVV10", "starting_structure": "a calculated one from the Materials Cloud three-dimensional crystals database, as copied in the data set Massive Atomic Diversity"}, "ground_state": {"method": "r²SCAN+rVV10", "program": "dft", "energy_above_hull_meV_per_atom": 0, "band_gap_eV": 4.7, "magnetic_order": "none"}, "notes_on_the_results": {"notes": ["Spin–orbit coupling doesn't change the gap in r²SCAN on this structure, and so is taken not to change HSE06's."]}, "run_times": {"this_property": ["HSE06 single point with band energies (68 atoms, 12 k-points, bands at 5 k-points): 21 s on 32 vCPUs (AMD EPYC).", "r²SCAN single point, 2 runs (68 atoms): 6 s (20 k-points) and 14 s (84 k-points) on 16 vCPUs (AMD EPYC).", "r²SCAN single point with band energies, 2 runs (68 atoms, 20 k-points): 9 s (bands at 12 k-points) and 14 s (bands at 47 k-points) on 16 vCPUs (AMD EPYC).", "r²SCAN+SOC single point with band energies (68 atoms, 20 k-points, with a search for the band edges over many further k-points): 21 s on 16 vCPUs (AMD EPYC).", "Together these used 28 vCPU-minutes.", "Of these, the runs added for a study of the band edges with spin–orbit coupling (methods run: r²SCAN, r²SCAN+SOC) used 17 vCPU-minutes.", "A calculation may also rest on runs that weren't added for it."]}}